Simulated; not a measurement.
{"film": "amorphous In–Ga–Zn oxide (In:Ga:Zn = 1:3:2)", "defect": "none", "method": "Plane-wave PAW DFT in VASP 6.6.1, with the potentials In_d, Ga_d_GW, Zn, O and H, at 450 eV, in a periodic amorphous cell of about 72 metal atoms, made self-consistent at the one k-point (¼, ¼, ¼). Each run begins with a rough one in PBEsol, which in a charged cell gives a BRMIX warning, as it starts from neutral atoms. Every run is a single point at a structure that r²SCAN relaxed in our DFT code, in a cell that a learned potential had quenched. r²SCAN and LAK are meta-GGAs, and HSE06 is a screened hybrid. A quadrupole coupling, as NMR sees it, is C_Q = eQV_zz/h, where V_zz is the largest principal value in size of the electric field gradient at the nucleus, with the atoms at rest and no spin. η is that tensor's asymmetry, from 0 to 1, and near 1 the sign of C_Q means little. Q is 2.85783 for ²H, −25.58 for ¹⁷O, 772 for ¹¹⁵In, 107 for ⁷¹Ga and 122 for ⁶⁷Zn, in mb (Pyykkö, Mol. Phys. 116, 1328, 2018), the last good to 8%. The cores are frozen, so their polarisation is left out. Semicore r²SCAN frees the s and p shells under the metals' d shells, with their _sv_GW potentials at 520 eV. In, Ga and Zn count as bonded to O within 2.65, 2.35 and 2.5 Å, and to H within 2.45, 2.2 and 2.25, and H to O within 1.3.", "film's_making": "The film is modelled by 8 cubic, periodic and stoichiometric cells of 168 atoms, with no surface and no hydrogen of their own. A learned potential cooled each from a melt, at 10 K/ps from 1,900 to 700 K, at no pressure. r²SCAN relaxed the cells to zero pressure, though a cube keeps a shear stress of about 1 GPa, and aged them: it put a vacancy (neutral, and +2) or a proton at each O, or a hydride beside each metal atom, relaxed, undid that and relaxed again, and kept any form that was over 0.04 eV lower with no O–O or metal–metal bond. A wider search can still find lower ones. A sputtered or ALD film isn't made so, and its structure may differ.", "known_errors": "Against PySCF's r²SCAN with all electrons in 11 small molecules, the gradients at In, Ga and Zn were on average 10 to 12% too small with the usual potentials, and 2 to 4% with semicore ones, which free the next s and p shells. With either they were about 4% too small at O, and 3% too large at H. In four cells of amorphous InGaZnO₄, semicore potentials raised In's by 10%, Ga's by 9% and Zn's by 4%. No value here is corrected for that. In five defects' cells with the usual potentials, a cutoff of 600 eV or four k-points moved an element's in r²SCAN by under 1% on average. No larger cell was tried, and no second code has repeated a film.", "lab_check": "Against seven measured couplings of Zn, Ga and O in crystalline oxides and hydroxides, r²SCAN's median miss was 20%, which misses our bar of 15%, LAK's 20% and HSE06's 18%. r²SCAN's were 20 to 26% too small at three Ga, 43% at the one Zn, and up to 17% too large at three O. With semicore potentials, which we tried afterwards, its median miss was 18%. We found none at In or H, or in a film.", "series": "Quadrupole couplings: perfect cells of amorphous In–Ga–Zn oxide (In:Ga:Zn = 1:3:2)", "cell": {"name": "cell 7", "atoms": "In12 Ga36 Zn24 O96", "side_Å": 12.93, "film's_density_g/cm³": 5.48}, "¹¹⁵In": {"columns": "the atom (and its neighbours), its shortest and longest bonds in Å, C_Q in MHz in r²SCAN, LAK, HSE06 and semicore r²SCAN, and η in r²SCAN", "rows": ["0 (5 O) 2.06 2.22 -95 -93 -99 -103 0.60", "1 (4 O) 2.01 2.08 -209 -206 -219 -229 0.65", "2 (5 O) 2.08 2.30 172 170 182 185 0.72", "3 (6 O) 2.05 2.46 289 285 304 315 0.94", "4 (5 O) 2.08 2.16 259 256 274 283 0.49", "5 (6 O) 2.08 2.25 190 188 199 204 0.62", "6 (5 O) 2.07 2.23 -223 -221 -237 -243 0.32", "7 (5 O) 2.08 2.21 257 253 270 279 0.36", "8 (6 O) 2.05 2.39 246 244 259 264 0.84", "9 (5 O) 2.08 2.20 211 208 221 228 0.25", "10 (5 O) 2.05 2.32 -349 -346 -374 -380 0.34", "11 (4 O) 2.02 2.08 106 105 114 117 0.62"], "mean_size_of_C_Q_MHz": {"all": {"r²SCAN": 217, "LAK": 215, "HSE06": 229, "semicore r²SCAN": 236}, "the 7 with 5 O": {"r²SCAN": 224, "LAK": 221, "HSE06": 237, "semicore r²SCAN": 243}, "the 3 with 6 O": {"r²SCAN": 241, "LAK": 239, "HSE06": 254, "semicore r²SCAN": 261}}}, "⁷¹Ga": {"columns": "the atom (and its neighbours), its shortest and longest bonds in Å, C_Q in MHz in r²SCAN, LAK, HSE06 and semicore r²SCAN, and η in r²SCAN", "rows": ["12 (5 O) 1.88 2.04 -18.2 -18.4 -18.7 -19.9 0.20", "13 (4 O) 1.80 1.87 17.1 17.0 17.8 18.9 0.72", "14 (4 O) 1.80 1.87 -11.9 -11.9 -12.4 -12.8 0.79", "15 (5 O) 1.83 2.14 21.5 22.0 22.3 22.7 0.17", "16 (4 O) 1.82 1.90 17.1 17.0 17.7 18.4 0.47", "17 (4 O) 1.81 1.87 -13.7 -13.7 -14.4 -14.9 0.97", "18 (4 O) 1.81 1.85 -8.0 -8.1 -8.5 -8.8 0.92", "19 (4 O) 1.85 1.88 -14.7 -14.7 -15.3 -16.2 0.62", "20 (4 O) 1.84 1.88 -16.7 -16.8 -17.5 -18.2 0.77", "21 (5 O) 1.87 2.00 -7.4 -7.4 -7.5 -8.0 0.75", "22 (4 O) 1.84 1.87 -7.9 -7.9 -8.2 -8.8 0.83", "23 (4 O) 1.82 1.92 20.4 20.5 21.4 22.2 0.12", "24 (4 O) 1.79 1.89 -24.9 -24.9 -25.9 -27.2 0.42", "25 (4 O) 1.87 1.87 34.8 34.9 35.6 38.3 0.03", "26 (4 O) 1.83 1.91 -13.7 -13.7 -14.3 -15.1 0.88", "27 (4 O) 1.81 1.88 -12.5 -12.4 -13.1 -13.5 0.43", "28 (4 O) 1.81 1.92 19.5 19.5 20.2 21.1 0.30", "29 (4 O) 1.81 1.88 -11.2 -11.0 -11.5 -11.8 0.65", "30 (5 O) 1.85 2.03 5.2 5.1 5.4 5.6 0.75", "31 (5 O) 1.84 2.09 16.3 16.7 17.1 17.6 0.91", "32 (4 O) 1.80 1.85 -9.0 -9.0 -9.4 -10.0 0.66", "33 (4 O) 1.82 1.86 -14.2 -14.2 -15.0 -15.4 0.95", "34 (5 O) 1.85 2.07 5.5 5.5 5.7 -5.6 0.85", "35 (4 O) 1.82 1.86 11.2 11.1 11.6 12.0 0.51", "36 (4 O) 1.85 1.88 15.9 15.8 16.3 17.4 0.83", "37 (4 O) 1.84 1.85 9.0 9.0 9.2 10.3 0.36", "38 (5 O) 1.81 2.04 -15.2 -15.4 -15.8 -16.3 0.32", "39 (4 O) 1.82 1.86 -12.7 -12.6 -13.3 -13.8 0.21", "40 (5 O) 1.87 2.00 -20.4 -20.6 -21.2 -21.9 0.70", "41 (4 O) 1.83 1.87 -8.6 -8.6 -9.2 -9.5 0.82", "42 (4 O) 1.81 1.90 10.5 10.5 10.9 11.6 0.88", "43 (4 O) 1.81 1.89 -6.9 -6.6 -7.2 -7.4 0.42", "44 (4 O) 1.81 1.89 14.1 14.2 14.7 15.2 0.93", "45 (4 O) 1.81 1.90 19.6 19.7 20.4 21.3 0.26", "46 (4 O) 1.79 1.90 -19.6 -19.7 -20.4 -21.3 0.62", "47 (4 O) 1.86 1.89 -11.8 -11.7 -12.0 -13.3 0.74"], "mean_size_of_C_Q_MHz": {"all": {"r²SCAN": 14.4, "LAK": 14.4, "HSE06": 14.9, "semicore r²SCAN": 15.6}, "the 28 with 4 O": {"r²SCAN": 14.5, "LAK": 14.5, "HSE06": 15.1, "semicore r²SCAN": 15.9}, "the 8 with 5 O": {"r²SCAN": 13.7, "LAK": 13.9, "HSE06": 14.2, "semicore r²SCAN": 14.7}}}, "⁶⁷Zn": {"columns": "the atom (and its neighbours), its shortest and longest bonds in Å, C_Q in MHz in r²SCAN, LAK, HSE06 and semicore r²SCAN, and η in r²SCAN", "rows": ["48 (4 O) 1.90 2.04 23.6 24.1 23.9 23.9 0.66", "49 (4 O) 1.93 2.02 22.7 23.1 23.1 23.7 0.52", "50 (4 O) 1.92 2.04 18.5 18.9 18.9 18.7 0.14", "51 (5 O) 2.02 2.43 -15.8 -16.1 -16.3 -16.3 0.39", "52 (4 O) 1.84 2.12 -33.8 -34.1 -35.4 -33.7 0.23", "53 (4 O) 1.90 2.17 -28.5 -28.7 -29.5 -29.6 0.45", "54 (4 O) 1.95 2.15 21.5 22.1 22.0 22.5 0.89", "55 (4 O) 1.97 2.04 39.7 40.6 39.8 41.4 0.09", "56 (4 O) 1.91 2.03 -15.4 -15.7 -16.2 -16.3 0.79", "57 (4 O) 1.92 2.22 35.9 36.7 36.2 37.8 0.37", "58 (5 O) 2.02 2.22 9.3 9.6 9.3 10.2 0.75", "59 (4 O) 1.85 2.20 29.6 30.4 30.4 29.7 0.61", "60 (4 O) 1.91 2.07 24.3 24.6 24.6 25.1 0.20", "61 (4 O) 1.89 2.07 -18.3 -18.5 -19.1 -19.2 0.54", "62 (4 O) 1.90 2.02 -16.8 -16.8 -17.6 -17.3 0.73", "63 (4 O) 1.94 2.06 21.9 22.3 22.3 22.8 0.66", "64 (4 O) 1.93 2.00 14.9 15.2 15.1 14.6 0.74", "65 (4 O) 1.92 2.07 22.6 22.9 23.1 23.2 0.78", "66 (4 O) 1.89 2.02 -21.3 -21.4 -21.9 -22.5 0.24", "67 (4 O) 1.92 2.03 24.8 25.3 25.0 24.8 0.24", "68 (5 O) 1.97 2.21 24.5 25.1 24.7 25.6 0.36", "69 (4 O) 1.92 1.99 9.4 9.7 9.8 9.8 0.55", "70 (4 O) 1.96 2.04 31.0 31.6 31.2 32.6 0.09", "71 (4 O) 1.97 2.03 43.2 44.0 43.3 44.6 0.25"], "mean_size_of_C_Q_MHz": {"all": {"r²SCAN": 23.6, "LAK": 24.1, "HSE06": 24.1, "semicore r²SCAN": 24.4}, "the 21 with 4 O": {"r²SCAN": 24.7, "LAK": 25.1, "HSE06": 25.2, "semicore r²SCAN": 25.4}, "the 3 with 5 O": {"r²SCAN": 16.5, "LAK": 16.9, "HSE06": 16.8, "semicore r²SCAN": 17.4}}}, "¹⁷O": {"columns": "the atom (and its neighbours), its shortest and longest bonds in Å, C_Q in MHz in r²SCAN, LAK, HSE06 and semicore r²SCAN, and η in r²SCAN", "rows": ["72 (Ga2Zn) 1.83 1.96 5.12 4.76 5.32 5.12 0.63", "73 (InGa2Zn) 1.89 2.30 -1.69 -1.62 1.76 -1.69 0.96", "74 (InGa2) 1.85 2.14 3.56 3.22 3.79 3.57 0.54", "75 (InGa2) 1.90 2.07 4.84 4.47 5.08 4.84 0.26", "76 (Ga3) 1.85 1.86 5.54 5.09 5.79 5.56 0.14", "77 (Ga2Zn) 1.84 1.93 5.45 5.06 5.63 5.46 0.51", "78 (InGaZn2) 1.91 2.20 -3.08 -2.96 -3.14 -3.10 0.80", "79 (Ga2Zn) 1.85 1.92 3.91 3.65 4.10 3.93 0.06", "80 (In2Ga) 1.87 2.07 5.26 4.77 5.57 5.27 0.17", "81 (InGaZn) 1.85 2.17 3.38 3.17 3.52 3.38 0.35", "82 (GaZn3) 1.87 2.43 2.93 2.65 3.08 2.93 0.12", "83 (GaZn3) 1.88 2.11 -1.89 -1.79 -1.97 -1.90 0.19", "84 (In2Ga) 1.82 2.22 4.83 4.50 5.05 4.83 0.88", "85 (InGaZn) 1.83 2.13 4.76 4.34 4.98 4.75 0.87", "86 (InGaZn) 1.82 2.07 3.90 3.63 4.02 3.90 0.90", "87 (InZn3) 1.95 2.12 2.15 2.11 -2.12 2.13 0.91", "88 (Ga2Zn) 1.83 1.96 4.50 4.26 4.65 4.51 0.27", "89 (Ga2Zn) 1.83 1.94 5.68 5.28 5.90 5.69 0.34", "90 (InZn2) 1.90 2.06 4.78 4.34 5.02 4.78 0.66", "91 (InGaZn) 1.80 2.02 5.37 4.88 5.61 5.36 0.11", "92 (Ga2Zn2) 1.89 2.04 2.43 2.36 2.51 2.44 0.34", "93 (InGaZn2) 1.89 2.25 1.69 1.52 1.84 1.70 0.55", "94 (InGaZn2) 1.98 2.07 -1.83 1.75 -2.02 -1.83 1.00", "95 (In2Zn) 1.96 2.12 6.17 5.74 6.42 6.16 0.43", "96 (Ga2Zn) 1.81 2.07 3.94 3.62 4.08 3.95 0.32", "97 (InGaZn) 1.81 2.11 5.30 4.89 5.52 5.30 0.70", "98 (InGa2) 1.86 2.13 4.12 3.77 4.39 4.14 0.67", "99 (InGaZn) 1.87 2.05 3.55 3.27 3.73 3.54 0.49", "100 (InGa2) 1.82 2.15 5.65 5.19 5.90 5.66 0.32", "101 (GaZn2) 1.87 2.04 1.96 1.90 2.03 1.97 0.81", "102 (Zn4) 1.93 2.00 -1.82 -1.75 -1.80 -1.81 0.08", "103 (Ga2Zn) 1.85 2.03 4.99 4.60 5.21 5.00 0.91", "104 (Ga2Zn) 1.84 1.99 5.46 5.05 5.68 5.47 0.34", "105 (InGa2) 1.83 2.26 5.59 5.20 5.82 5.60 0.80", "106 (In2GaZn) 1.85 2.32 -2.77 -2.65 -2.90 -2.78 0.36", "107 (InGa2) 1.85 2.13 5.53 5.06 5.77 5.52 0.23", "108 (Ga2Zn) 1.85 1.92 5.75 5.44 5.89 5.76 0.22", "109 (InGaZn) 1.81 2.17 4.69 4.32 4.90 4.70 0.75", "110 (InGaZn2) 1.86 2.25 3.34 3.21 3.44 3.35 0.87", "111 (Ga2Zn) 1.81 2.02 3.65 3.31 3.85 3.67 0.89", "112 (InGa2Zn) 1.87 2.46 -2.23 -2.08 -2.37 -2.25 0.83", "113 (InGaZn) 1.81 2.08 4.29 3.92 4.49 4.29 0.66", "114 (InGaZn2) 1.86 2.22 -3.35 -3.25 -3.48 -3.35 0.56", "115 (Ga2) 1.80 1.82 5.93 5.61 6.10 5.95 0.71", "116 (In2Zn2) 1.97 2.26 1.41 1.29 -1.58 1.40 0.95", "117 (GaZn2) 1.79 1.97 5.26 4.76 5.48 5.27 0.24", "118 (InGaZn2) 1.88 2.21 -2.24 -2.13 -2.35 -2.26 0.60", "119 (InGa2Zn) 1.93 2.16 -2.10 -2.05 -2.18 -2.12 0.67", "120 (InGa2) 1.79 2.30 5.77 5.41 5.92 5.79 0.37", "121 (Ga2Zn) 1.81 2.07 5.31 4.92 5.52 5.33 0.68", "122 (Ga3) 1.84 2.08 5.10 4.73 5.29 5.12 0.39", "123 (Ga2Zn) 1.84 2.03 5.31 5.04 5.46 5.31 0.47", "124 (InGaZn2) 1.86 2.32 -2.19 -2.05 -2.27 -2.19 0.84", "125 (InGaZn) 1.81 2.11 5.99 5.61 6.18 5.99 0.33", "126 (Ga2Zn) 1.85 2.00 6.06 5.71 6.26 6.08 0.48", "127 (Ga2Zn2) 1.90 2.03 -2.02 -1.98 -2.12 -2.04 0.29", "128 (Ga2Zn) 1.85 2.04 4.28 4.05 4.38 4.28 0.53", "129 (Ga3) 1.87 1.90 6.26 5.80 6.47 6.28 0.12", "130 (InGaZn2) 1.89 2.23 3.03 2.92 3.05 3.02 0.64", "131 (InGa2Zn) 1.87 2.39 2.97 2.84 3.00 2.96 0.71", "132 (Ga3) 1.84 1.88 6.07 5.74 6.27 6.10 0.21", "133 (Ga2Zn) 1.82 2.00 5.43 5.05 5.62 5.44 0.35", "134 (Ga2Zn) 1.81 1.97 5.72 5.32 5.93 5.74 0.27", "135 (In2Zn) 2.05 2.22 5.32 5.06 5.49 5.31 0.59", "136 (In2Ga) 1.83 2.20 4.62 4.20 4.91 4.64 0.73", "137 (In2Ga) 1.82 2.15 4.71 4.30 4.95 4.72 0.64", "138 (Ga2Zn) 1.84 2.00 4.09 3.86 4.22 4.09 0.78", "139 (GaZn2) 1.92 2.06 3.57 3.39 3.68 3.56 0.82", "140 (GaZn2) 1.81 1.92 5.74 5.42 5.88 5.74 0.34", "141 (InGa2Zn) 1.94 2.09 1.69 1.47 1.89 1.68 0.21", "142 (InGa2) 1.84 2.21 4.80 4.51 4.99 4.81 0.77", "143 (InGaZn) 1.81 2.09 5.12 4.71 5.33 5.11 0.41", "144 (GaZn2) 1.82 1.97 4.68 4.43 4.82 4.67 0.73", "145 (InGa2) 1.86 2.24 6.20 5.87 6.37 6.21 0.30", "146 (Ga3) 1.80 1.93 4.96 4.64 5.15 4.97 0.39", "147 (InGa2) 1.84 2.14 5.00 4.66 5.21 5.02 0.30", "148 (InGa2) 1.84 2.35 5.96 5.71 6.10 5.98 0.32", "149 (Ga2Zn) 1.85 2.04 4.12 3.84 4.27 4.14 0.71", "150 (Ga2Zn) 1.85 1.93 5.44 5.13 5.61 5.46 0.60", "151 (InGa2) 1.85 2.14 5.73 5.39 5.94 5.75 0.19", "152 (Ga3Zn) 1.88 2.18 -1.90 -1.78 -2.00 -1.92 0.17", "153 (Ga2Zn) 1.82 1.96 5.78 5.46 5.94 5.79 0.65", "154 (InZn2) 1.92 2.05 -3.47 -3.23 -3.69 -3.46 0.33", "155 (Ga3Zn) 1.88 2.21 -2.42 -2.32 -2.52 -2.43 0.68", "156 (Ga3) 1.87 1.96 4.78 4.48 4.93 4.80 0.59", "157 (Ga2Zn) 1.85 1.92 4.27 3.95 4.47 4.28 0.19", "158 (InGaZn) 1.92 2.05 -3.96 -3.74 -4.17 -3.93 0.80", "159 (In2Zn2) 1.92 2.14 2.84 2.75 2.93 2.82 0.68", "160 (InGa2) 1.85 2.22 3.04 2.82 3.21 3.05 0.14", "161 (Ga2Zn) 1.82 2.00 5.66 5.23 5.88 5.67 0.39", "162 (InGaZn) 1.83 2.08 4.98 4.54 5.20 4.98 0.46", "163 (InZn3) 2.02 2.04 -2.38 -2.19 -2.54 -2.36 0.48", "164 (InGa2) 1.84 2.17 5.26 4.86 5.52 5.28 0.10", "165 (Ga3) 1.82 2.03 5.50 5.16 5.70 5.52 0.46", "166 (Ga3) 1.86 2.04 6.32 5.90 6.53 6.34 0.59", "167 (Ga2Zn) 1.83 1.90 4.96 4.51 5.19 4.98 0.31"], "mean_size_of_C_Q_MHz": {"all": {"r²SCAN": 4.27, "LAK": 3.99, "HSE06": 4.45, "semicore r²SCAN": 4.28}, "the 70 with 3 metals": {"r²SCAN": 4.94, "LAK": 4.6, "HSE06": 5.14, "semicore r²SCAN": 4.95}, "the 25 with 4 metals": {"r²SCAN": 2.34, "LAK": 2.22, "HSE06": 2.43, "semicore r²SCAN": 2.34}}}, "run_times": ["r²SCAN ground state, with core levels and field gradients, in VASP (168 atoms): 778 s on 16 vCPUs (Intel Xeon).", "LAK ground state, with core levels and field gradients, in VASP (168 atoms): 734 s on 16 vCPUs (AMD EPYC).", "HSE06 ground state, with core levels and field gradients, in VASP (168 atoms): 3,098 s on 16 vCPUs (Intel Xeon).", "semicore r²SCAN ground state, with core levels and field gradients, in VASP (168 atoms): 2,564 s on 16 vCPUs (AMD EPYC)."]}